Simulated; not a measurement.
{"formula": "CeAl2", "space_group": "Fd-3m", "property": "relaxed structure and ground state", "method": {"name": "B3LYP", "program": "dft", "in_general": "The crystal is relaxed with density functional theory in a plane-wave PAW code, using B3LYP, a hybrid functional that was fitted to molecules, with a fifth of exact exchange, with spin. DFT starts from a learned potential's guess (PET-MAD or PET-OMat) where that lies near the starting structure, and from the starting structure too where the guess goes far. A few collinear magnetic orders are tried wherever a moment survives, and the relaxation keeps the starting symmetry unless such an order lowers it. All this is at 0 K, for perfectly ordered crystals, without zero-point energy, spin–orbit coupling, a Hubbard U or long-range dispersion forces. Here r²SCAN relaxes each crystal first and searches its magnetic orders. B3LYP then relaxes it again on a coarser k-mesh, and its energy is corrected to the usual mesh by the change that r²SCAN shows between the two. In HSE06, where we tested it, that leaves an error of about 2 meV per atom in an insulator, and up to 20 in a metal. Where both functionals give a crystal no moments and a gap of over 0.15 eV, and r²SCAN shows that the coarser mesh displaces its structure, that is corrected in the same way.", "caveats": ["Elemental Ce has several states of the f electrons in B3LYP, and we haven't checked that the lowest is found. So a formation energy is less sure than usual."]}, "notes": ["Ce's 4f electrons are in the valence. Functionals often place such levels poorly, and we haven't tested B3LYP on them.", "B3LYP began from r²SCAN's result, and ran on a coarser k-mesh. Its energy is corrected to the usual mesh by the change that r²SCAN shows between the two, which in a metal leaves it uncertain by 5 to 20 meV per atom.", "Elemental Ce has several states of the f electrons in B3LYP, and we haven't checked that the lowest is found. So a formation energy is less sure than usual."], "values": {"volume_Å3_per_atom": 22.71, "density_g_per_cm3": 4.73, "formation_energy_eV_per_atom": -0.615, "band_gap_eV": 0.0, "magnetic_order": "ferromagnetic", "net_spin_moment_μB_per_formula_unit": 1.08, "largest_atomic_spin_moment_μB": 1.03}, "structure": {"origin_choice": 2, "cell": {"a": 8.169}, "sites": [["Ce", "8a", 0.125, 0.125, 0.125], ["Al", "16d", 0.5, 0.5, 0.5]], "relaxed_in": "B3LYP", "starting_structure": "a measured one from the Crystallography Open Database", "before_relaxation": {"space_group": "Fd-3m", "origin_choice": 2, "cell": {"a": 8.05}, "sites": [["Ce", "8a", 0.125, 0.125, 0.125], ["Al", "16d", 0.5, 0.5, 0.5]]}}, "measured": ["Measured at an unlisted temperature: a = 8.050 Å (Lees and Coles, Journal of Magnetism and Magnetic Materials 116, 386, 1992; COD 1540243). The relaxed volume is 4.5% larger."], "notes_on_the_results": {"notes": ["Relaxed CeAl₂: space group Fd-3m, 6 atoms in the primitive cell, 22.71 Å³ per atom, 4.73 g/cm³", "Neighbours: Ce has 12 Al at 3.39 Å and 4 Ce at 3.54 Å. Al has 6 Al at 2.89 Å and 6 Ce at 3.39 Å [icosahedron].", "Formation energy: −0.615 eV per atom, from double hcp Ce (space group P6_3/mmc, ferromagnetic in the lowest state that our search found in B3LYP; B3LYP puts this form 18 meV per atom lower than fcc Ce) and fcc Al (space group Fm-3m).", "Magnetism: undecided, since an order that lay near or below parallel spins in rougher runs has no final run on this structure. The results here are for the lowest that has one, which is ferromagnetic, with a net moment of 1.08 μB per formula unit (μ₀M = 0.184 T). That doubt is from r²SCAN's search. The moments within atomic spheres, whose radii are about 0.4 of each atom's shortest bond and so grow with it, are Ce 1.03 μB. r²SCAN searched the magnetic orders from eight collinear starts, and its best with opposed spins was then relaxed in B3LYP too. In B3LYP that lies 39 meV per Ce above parallel spins, give or take 60 on these k-meshes, which is too little to rank them.", "The d or f electrons can settle in several states. Started with a U on them, they end 13 meV per atom lower than from the usual start, before B3LYP moves any atom, and that state is given. The U itself isn't in the result. In a metal so small a difference may come from the coarse k-mesh, so the other state may be the lower.", "This state strains the crystal by up to 0.4%, which is averaged out in the structure above.", "r²SCAN had relaxed the crystal to 21.26 Å³ per atom.", "Band gap (B3LYP): none, so it is a metal."]}, "run_times": {"this_calculation": ["r²SCAN single point, 7 runs (6 atoms): from 9 s (7×7×7 k-mesh, light settings) to 46 s (7×7×7 k-mesh, spin-polarised, light settings) on 4 vCPUs (Intel Xeon), summing to 3.1 min.", "r²SCAN single point, 13 runs (spin-polarised): from 23 s (12 atoms, 256 k-points, light settings) to 14 min (24 atoms, 180 k-points) on 16 vCPUs, summing to 38 min.", "r²SCAN relaxation (6 atoms, 7×7×7 k-mesh, spin-polarised, 5 steps): 76 s on 4 vCPUs (Intel Xeon).", "r²SCAN relaxation, 5 runs (spin-polarised): from 2.6 min (12 atoms, 196 k-points, 5 steps) to 11 min (24 atoms, 80 k-points, 5 steps) on 16 vCPUs, summing to 25 min.", "r²SCAN relaxation, with its SCF unconverged (24 atoms, 80 k-points, spin-polarised): 3.5 min on 16 vCPUs (Intel Xeon).", "B3LYP single point, 4 runs (24 atoms, 32 k-points, spin-polarised): 7.2 to 44 min each on 32 vCPUs, summing to 78 min.", "PBEsol+U single point, 3 runs (24 atoms, 8 k-points, spin-polarised): 17 to 36 s each on 4 vCPUs (AMD EPYC), summing to 78 s.", "PBEsol+U single point (24 atoms, 8 k-points, spin-polarised): 4.5 min on 16 vCPUs (AMD EPYC).", "PBEsol+U search for the lowest filling of the orbitals, 2 runs (24 atoms, 8 k-points, spin-polarised, light settings): 2.2 to 3.5 min each on 4 vCPUs (AMD EPYC).", "PBEsol+U single point, with its SCF unconverged, 2 runs (24 atoms, 8 k-points, spin-polarised): 2.3 to 4.2 min each on 4 vCPUs (AMD EPYC).", "B3LYP relaxation, 2 runs (24 atoms, 32 k-points, spin-polarised): 21 min (6 steps) and 36 min (5 steps) on 32 vCPUs.", "Together these used 92 vCPU-hours."]}}